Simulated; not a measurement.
{"material": "amorphous Ti₀.₆Al₀.₄O₁.₁N₀.₄₇ on Si", "family": "amorphous insulators on silicon, germanium and other cubic channels", "design": {"channel": "Si", "host": "Ti", "guest": "Al", "share": 0.4, "nitrogen": 0.3}, "what": "one cell of amorphous Ti₀.₆Al₀.₄O₁.₁N₀.₄₇", "formula": "Al18Ti27N22O48", "method": "Quenched from the melt with the learned potential PET-MAD, which also gave the vibrations, and relaxed with its cell in r²SCAN (our DFT code). The gap with vibrations is from one snapshot, so its difference from the gap at rest is noisy. A gap is at Γ. It passes over one filled level for every 20 anions, and up to as many empty ones that are spread over fewer than ten atoms. The optical permittivity is from r²SCAN in VASP.", "check_against_measurements": {"summary": "This method failed its check, against internal photoemission from one group on 12 channels and photoemission from seven groups on silicon. Between channels, a change in the insulator's conduction edge over the channel's valence edge was 0.68 eV off (root mean square), where 0.5 was allowed and predicting no change gives 0.70. A change of insulator was 0.69 eV off for electrons, against 0.64, and 0.87 for holes, against 0.92. Without silica, both were about twice as far off as predicting no change. Against internal photoemission, the conduction edges of insulators other than silica lay 0.5 eV too low on silicon, on average, and 0.5 eV too high on germanium. Barriers for holes were 0.7 eV too high on average, and Al₂O₃'s and HfO₂'s on silicon 0.9 to 2.3 eV too high. Nine of the alloy channels weren't compared, SiGe among them. The channel's gap, which the barrier for electrons subtracts, is unchecked, as are the density, the permittivity and the bonds.", "properties": {}}, "caveats": ["By our own rule, a cell is partly crystallised if its cations' strongest Bragg peak is over half a perfect crystal's. Glassy ones have 0.15 to 0.4 of it, and some lie between.", "The hybrid's gaps of these glasses can miss those of real films by about 2 eV either way. Silica's is 9.9 eV against a measured 8.9 (Afanas'ev and Stesmans, 2000)."], "quench_ps": 13.8, "partly_crystallised": false, "density_g_cm3": 3.22, "optical_permittivity_zz": 4.908, "gap_ev": {"r2scan": 2.424, "hse06": 3.392, "dielectric_dependent_pbe0": 3.763, "dielectric_dependent_pbe0_with_vibrations": 3.71}, "cations": {"Al": {"anions_around": 4.333, "median_bond_angstrom": 1.822}, "Ti": {"anions_around": 5.296, "median_bond_angstrom": 1.971}}, "largest_force_left_ev_angstrom": 0.053, "structure_from_learned_potential": {"lattice_angstrom": [[11.417, 0.0, 0.0], [0.0, 11.417, 0.0], [0.0, 0.0, 11.417]], "sites_fractional": [["Ti", 0.6369, 0.8625, 0.0222], ["Al", 0.8982, 0.0519, 0.5182], ["Al", 0.9853, 0.6152, 0.1943], ["Al", 0.1379, 0.6156, 0.5814], ["Ti", 0.7496, 0.8563, 0.5124], ["O", 0.5643, 0.3527, 0.8518], ["O", 0.505, 0.9375, 0.1819], ["N", 0.4772, 0.7213, 0.5476], ["Ti", 0.9377, 0.2713, 0.9689], ["O", 0.5147, 0.5273, 0.0203], ["O", 0.9064, 0.8819, 0.475], ["N", 0.9606, 0.3656, 0.6251], ["Al", 0.4149, 0.8053, 0.1668], ["O", 0.6578, 0.1728, 0.7267], ["O", 0.0036, 0.7552, 0.1252], ["O", 0.9268, 0.0406, 0.669], ["O", 0.3552, 0.653, 0.8464], ["O", 0.8758, 0.1338, 0.8815], ["O", 0.93, 0.0916, 0.3623], ["Al", 0.4124, 0.0679, 0.7094], ["O", 0.4818, 0.7819, 0.0283], ["Ti", 0.6066, 0.2685, 0.2381], ["Al", 0.0789, 0.0416, 0.3606], ["Al", 0.4067, 0.3075, 0.7643], ["O", 0.8667, 0.5362, 0.2701], ["O", 0.4318, 0.0311, 0.4384], ["Ti", 0.5157, 0.5224, 0.2131], ["N", 0.8899, 0.5708, 0.0627], ["O", 0.201, 0.5299, 0.4581], ["Al", 0.0352, 0.7978, 0.4301], ["O", 0.6726, 0.0874, 0.2682], ["Ti", 0.1603, 0.925, 0.6235], ["Ti", 0.8772, 0.4948, 0.6085], ["O", 0.8168, 0.8932, 0.9758], ["O", 0.7461, 0.7857, 0.6549], ["N", 0.2547, 0.3151, 0.1179], ["N", 0.1359, 0.776, 0.5599], ["Ti", 0.8289, 0.4214, 0.1433], ["N", 0.3903, 0.2103, 0.6328], ["Ti", 0.2638, 0.5198, 0.8404], ["O", 0.6513, 0.4345, 0.1546], ["Ti", 0.5942, 0.1699, 0.8717], ["N", 0.5773, 0.5999, 0.7805], ["Ti", 0.0732, 0.36, 0.7312], ["Ti", 0.4788, 0.5622, 0.637], ["N", 0.3014, 0.2798, 0.381], ["O", 0.9915, 0.5835, 0.5356], ["O", 0.1143, 0.9567, 0.7732], ["N", 0.7784, 0.3836, 0.9725], ["Ti", 0.2555, 0.2245, 0.9786], ["Ti", 0.4976, 0.6565, 0.917], ["O", 0.7395, 0.7115, 0.4307], ["O", 0.465, 0.1496, 0.2486], ["N", 0.6349, 0.0327, 0.9824], ["O", 0.1541, 0.5301, 0.716], ["O", 0.1501, 0.1212, 0.2498], ["Ti", 0.5619, 0.7173, 0.4053], ["Ti", 0.4644, 0.8942, 0.5514], ["O", 0.0985, 0.9555, 0.0696], ["O", 0.3301, 0.1066, 0.0734], ["N", 0.4971, 0.383, 0.2985], ["O", 0.5322, 0.9712, 0.6665], ["O", 0.0098, 0.3758, 0.3874], ["N", 0.5879, 0.4427, 0.6175], ["N", 0.4348, 0.1466, 0.8543], ["Ti", 0.5951, 0.4081, 0.4604], ["O", 0.2813, 0.3416, 0.8601], ["O", 0.2676, 0.8002, 0.1717], ["Al", 0.2206, 0.4749, 0.1293], ["Ti", 0.495, 0.0957, 0.0843], ["Al", 0.6484, 0.452, 0.7617], ["N", 0.7914, 0.525, 0.7521], ["O", 0.859, 0.6896, 0.8779], ["N", 0.7756, 0.4505, 0.4811], ["O", 0.3402, 0.5177, 0.2235], ["O", 0.7374, 0.0165, 0.532], ["O", 0.9586, 0.3344, 0.1163], ["Al", 0.5459, 0.0088, 0.3207], ["Ti", 0.7272, 0.6906, 0.777], ["Al", 0.6883, 0.1602, 0.5756], ["Ti", 0.8692, 0.3216, 0.4238], ["O", 0.4336, 0.4941, 0.4809], ["N", 0.7788, 0.2929, 0.2772], ["O", 0.0864, 0.895, 0.3144], ["Ti", 0.4211, 0.194, 0.4769], ["O", 0.2114, 0.5303, 0.9871], ["N", 0.9956, 0.3955, 0.8737], ["N", 0.0957, 0.1825, 0.9708], ["O", 0.3196, 0.9561, 0.6389], ["O", 0.1036, 0.2027, 0.7282], ["O", 0.4819, 0.6983, 0.2592], ["N", 0.5883, 0.8783, 0.4198], ["Al", 0.6103, 0.3907, 0.0058], ["Al", 0.1257, 0.8441, 0.1703], ["Al", 0.8205, 0.1337, 0.2542], ["Ti", 0.0147, 0.0838, 0.7848], ["N", 0.8892, 0.104, 0.1124], ["O", 0.0225, 0.6726, 0.3412], ["O", 0.7227, 0.7596, 0.1161], ["O", 0.1036, 0.5165, 0.219], ["N", 0.5684, 0.2409, 0.063], ["N", 0.5865, 0.2396, 0.4699], ["O", 0.619, 0.5566, 0.3458], ["Al", 0.0638, 0.5204, 0.3806], ["Al", 0.8044, 0.0447, 0.9895], ["O", 0.6332, 0.7762, 0.8861], ["O", 0.3812, 0.461, 0.7217], ["Al", 0.77, 0.5729, 0.3776], ["Ti", 0.3299, 0.4417, 0.3752], ["Ti", 0.8629, 0.7435, 0.0343], ["Ti", 0.877, 0.507, 0.9067], ["Ti", 0.2957, 0.2054, 0.2304], ["Ti", 0.0558, 0.0961, 0.1061], ["O", 0.8318, 0.2021, 0.5278], ["O", 0.0972, 0.0286, 0.5109]]}, "structure_after_r2scan": {"lattice_angstrom": [[11.201, 0.257, 0.047], [0.257, 11.32, 0.096], [0.047, 0.096, 11.615]], "sites_fractional": [["Ti", 0.6379, 0.8631, 0.0101], ["Al", 0.9118, 0.0424, 0.5288], ["Al", 0.9881, 0.6155, 0.199], ["Al", 0.1246, 0.6129, 0.582], ["Ti", 0.7497, 0.8556, 0.5124], ["O", 0.5883, 0.3548, 0.8636], ["O", 0.5025, 0.9413, 0.1902], ["N", 0.4743, 0.7234, 0.5417], ["Ti", 0.9301, 0.2674, 0.9723], ["O", 0.5176, 0.5368, 0.0135], ["O", 0.905, 0.8831, 0.4662], ["N", 0.9728, 0.3625, 0.6338], ["Al", 0.4195, 0.811, 0.1655], ["O", 0.6508, 0.1704, 0.7281], ["O", 0.005, 0.7546, 0.1274], ["O", 0.9658, 0.0036, 0.6727], ["O", 0.3466, 0.6607, 0.8442], ["O", 0.8799, 0.1309, 0.8767], ["O", 0.9258, 0.0989, 0.3567], ["Al", 0.3888, 0.0729, 0.698], ["O", 0.4812, 0.7926, 0.0256], ["Ti", 0.6066, 0.274, 0.2388], ["Al", 0.0777, 0.0436, 0.3554], ["Al", 0.37, 0.3054, 0.7429], ["O", 0.8742, 0.5339, 0.2761], ["O", 0.4261, 0.0363, 0.4348], ["Ti", 0.5197, 0.5302, 0.2174], ["N", 0.8999, 0.5673, 0.0669], ["O", 0.1944, 0.5283, 0.4619], ["Al", 0.037, 0.7983, 0.4251], ["O", 0.671, 0.0869, 0.2588], ["Ti", 0.1346, 0.9252, 0.6304], ["Ti", 0.8725, 0.4832, 0.611], ["O", 0.8172, 0.8937, 0.973], ["O", 0.7546, 0.778, 0.6518], ["N", 0.2557, 0.3154, 0.1054], ["N", 0.1243, 0.7761, 0.5632], ["Ti", 0.84, 0.4173, 0.1502], ["N", 0.3658, 0.2147, 0.6142], ["Ti", 0.2558, 0.5294, 0.8398], ["O", 0.6552, 0.4442, 0.1565], ["Ti", 0.5796, 0.1804, 0.8644], ["N", 0.5731, 0.6086, 0.7766], ["Ti", 0.0813, 0.3523, 0.7437], ["Ti", 0.4755, 0.5659, 0.6361], ["N", 0.2964, 0.2911, 0.3679], ["O", 0.9788, 0.5772, 0.5315], ["O", 0.1393, 0.9495, 0.7921], ["N", 0.789, 0.3817, 0.9865], ["Ti", 0.26, 0.2229, 0.9695], ["Ti", 0.4917, 0.6658, 0.9126], ["O", 0.7424, 0.7056, 0.4362], ["O", 0.4649, 0.1588, 0.2561], ["N", 0.6294, 0.0417, 0.9789], ["O", 0.1432, 0.5367, 0.7193], ["O", 0.1547, 0.1197, 0.247], ["Ti", 0.5667, 0.7209, 0.4055], ["Ti", 0.4517, 0.8984, 0.5496], ["O", 0.1004, 0.9546, 0.0721], ["O", 0.3462, 0.1093, 0.0685], ["N", 0.5017, 0.3897, 0.3068], ["O", 0.5152, 0.973, 0.664], ["O", 0.0125, 0.365, 0.3918], ["N", 0.594, 0.4494, 0.6199], ["N", 0.4161, 0.1655, 0.8354], ["Ti", 0.5964, 0.4059, 0.4653], ["O", 0.2496, 0.345, 0.8436], ["O", 0.2714, 0.7949, 0.1738], ["Al", 0.2236, 0.476, 0.1269], ["Ti", 0.5084, 0.0995, 0.0976], ["Al", 0.6465, 0.4568, 0.7647], ["N", 0.7938, 0.5207, 0.7592], ["O", 0.8616, 0.6859, 0.8795], ["N", 0.7788, 0.4339, 0.4797], ["O", 0.3433, 0.5215, 0.2178], ["O", 0.7447, 0.0128, 0.5519], ["O", 0.969, 0.3209, 0.1187], ["Al", 0.5458, 0.0104, 0.3232], ["Ti", 0.7289, 0.69, 0.7756], ["Al", 0.693, 0.1592, 0.5817], ["Ti", 0.8745, 0.3026, 0.4205], ["O", 0.4275, 0.4861, 0.4899], ["N", 0.7807, 0.2914, 0.2753], ["O", 0.0887, 0.8956, 0.3123], ["Ti", 0.4177, 0.2004, 0.4669], ["O", 0.2085, 0.5347, 0.987], ["N", 0.9973, 0.3885, 0.8809], ["N", 0.1045, 0.1688, 0.9641], ["O", 0.3011, 0.9627, 0.6256], ["O", 0.1114, 0.1896, 0.7309], ["O", 0.49, 0.7021, 0.2585], ["N", 0.5928, 0.8836, 0.4238], ["Al", 0.6157, 0.3968, 0.0116], ["Al", 0.1261, 0.8409, 0.1718], ["Al", 0.8208, 0.1315, 0.2446], ["Ti", 0.0333, 0.074, 0.8003], ["N", 0.8878, 0.1068, 0.1019], ["O", 0.025, 0.6726, 0.3416], ["O", 0.7209, 0.7544, 0.1046], ["O", 0.108, 0.5092, 0.2252], ["N", 0.5655, 0.252, 0.0731], ["N", 0.5881, 0.2377, 0.476], ["O", 0.6209, 0.5556, 0.3539], ["Al", 0.0567, 0.5145, 0.3837], ["Al", 0.8039, 0.0459, 0.9831], ["O", 0.6293, 0.7841, 0.8766], ["O", 0.381, 0.4622, 0.7296], ["Al", 0.7744, 0.5652, 0.3844], ["Ti", 0.3273, 0.4506, 0.373], ["Ti", 0.868, 0.7391, 0.0308], ["Ti", 0.8799, 0.5061, 0.9125], ["Ti", 0.2941, 0.2107, 0.2246], ["Ti", 0.0603, 0.0987, 0.1051], ["O", 0.8444, 0.1943, 0.5434], ["O", 0.0854, 0.032, 0.5032]]}, "run_times": ["r²SCAN and HSE06 on the channel's crystal in our DFT code (8 atoms): 26 s on 16 vCPUs (Intel Xeon).", "melt, quench and vibrations of the glass with PET-MAD, 6 runs (115 atoms): 2,040 to 2,178 s each on 4 vCPUs (AMD EPYC).", "r²SCAN relaxation of the glass in our DFT code, 6 runs (115 atoms): 214 to 501 s each on 16 vCPUs (AMD EPYC, Intel Xeon).", "levels of the glass in our DFT code, once with HSE06 and twice with dielectric-dependent PBE0, 6 runs (115 atoms): 278 to 1,029 s each on 16 vCPUs (AMD EPYC, Intel Xeon).", "melt and quench of the insulator on the channel with PET-MAD, 10 runs (230 atoms): 605 to 1,536 s each on 16 vCPUs (AMD EPYC, Intel Xeon).", "r²SCAN relaxation of the stack in our DFT code, 10 runs (230 atoms): 121 to 441 s each on 16 vCPUs (AMD EPYC, Intel Xeon)."]}